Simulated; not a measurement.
{"formula": "BiTeI", "space_group": "P2_1/m", "property": "point defect", "of": {"defect": "Bi vacancy"}, "method": {"name": "HSE06 supercell at one k-point, with the atoms held where r²SCAN+rVV10 left them after a search in PBEsol, and corrected for its size", "program": "VASP 6.6.1, with our DFT code for the band gap and the permittivities, and pydefect 0.10.1 for the correction"}, "notes": ["Charges from +1 to −3 were calculated, in a supercell of 48 atoms whose images lie 13.5 Å apart. There, at one mean-value k-point, away from Γ, VASP relaxed 41 defect structures with PBEsol, and then, with r²SCAN+rVV10, the best at each charge that the defect held. A relaxation stops, often at its first step in the second functional, once it is predicted to gain under 4 meV more in the first or 8 meV in the second, and that gain is counted. One that runs out of steps may have up to 50 meV left. The size correction (after Kumagai and Oba) uses a static permittivity of 8 to 36 by axis.", "At a charge of −1 or above, the vacancy's holes can bond the anions around it in many ways. So further starting structures brought those anions together, or moved one towards the empty site. The most promising new structures, if any, were also relaxed in r²SCAN+rVV10, and count where it finds them clearly lower. A still lower one isn't ruled out.", "Only the nearest neighbours are listed, so longer bonds may be left out.", "The remaining notes are on the crystal's structure and ground state.", "Without spin–orbit coupling, the gap in r²SCAN+rVV10 of a compound of Pb, Bi or Po can be far wider than the real one, as it is in PbTe and Bi₂Te₃.", "With spin–orbit coupling a gap in r²SCAN+rVV10 is usually too narrow, so it needn't be nearer the real one than the gap without."], "structure": {"cell": {"a": 6.97, "b": 4.36, "c": 7.677, "beta": 90.81}, "sites": [["Bi", "2e", 0.0129, 0.25, 0.2288], ["Te", "2e", 0.7359, 0.25, 0.9208], ["I", "2e", 0.273, 0.25, 0.5887]], "relaxed_in": "r²SCAN+rVV10", "starting_structure": "a calculated one from the Alexandria database"}, "values": {"host_band_gap_eV": 1.73, "stable_charges": [1, -1, -3], "transition_levels": [{"charges": "+1/-1", "above_valence_band_eV": 0.77, "below_conduction_band_eV": 0.95}, {"charges": "-1/-3", "above_valence_band_eV": 1.19, "below_conduction_band_eV": 0.54}]}, "ground_state": {"method": "r²SCAN+rVV10", "program": "our DFT code", "energy_above_hull_meV_per_atom": 10, "magnetic_order": "none"}, "notes_on_the_results": {"notes": ["VASP then ran HSE06 on five of the defect's structures and on the perfect cell, with the atoms held. Those are the states that were stable in r²SCAN or might become so, and the hybrid hasn't tested any other charge. The valence-band top is the perfect cell's highest level, moved by r²SCAN's step from its k-point to the true top, and the gap of 1.7 eV is HSE06's by our DFT code. These values leave out spin–orbit coupling, which narrows the ground state's gap by 1.02 eV.", "As the Fermi level rises through the gap, the defect's charge goes from +1 to −1, then −3. (+1/−1) lies 0.77 eV above the valence-band top and 0.95 eV below the conduction-band bottom. It takes more than one electron at once (negative U), and there the charge 0 lies 0.36 eV higher. (−1/−3) lies 1.19 eV above the valence-band top and 0.54 eV below the conduction-band bottom. It takes more than one electron at once (negative U), and there the charge −2 lies 0.24 eV higher.", "Counting from the valence-band top, the study from r²SCAN+rVV10's energies, in the same gap, has (+1/−1) at 0.71 eV; (−1/−3) at 1.10 eV.", "At a charge of −3, its 3 nearest Te (at first 3.03 Å away) move by under 0.05 Å on average, and its 3 nearest I (at first 3.28 Å away) move about 0.05 Å inwards. At a charge of −1, one Te atom nearby moves 1.0 Å towards the site, and then has 1 Te at 2.78 Å and 2 Bi at 3.01 to 3.17 Å, while one other Te atom moves 0.9 Å towards the site. At a charge of +1, one Te atom nearby moves 2.6 Å, into the empty site, and then has 2 Te at 2.82 Å.", "The remaining notes are on the crystal's structure and ground state.", "The crystal lies 10 meV per atom above another structure of this formula, one from the Materials Project in space group P3m1."], "on_the_method": {"known_error": "This sort of defect wasn't checked systematically, but donors' levels deeper than 0.1 eV were 0.3 eV from measured ones on average, and anion vacancies' 0.5 eV."}}, "run_times": {"this_property": ["Our DFT code, r²SCAN single point, 2 runs (6 atoms): 10 s (48 k-points) and 14 s (168 k-points) on 4 vCPUs (Intel Xeon).", "Our DFT code, r²SCAN single point with band energies, 4 runs (6 atoms): from 11 s (105 k-points, bands at 4 k-points) to 26 s (48 k-points, bands at 95 k-points) on 4 vCPUs (Intel Xeon), summing to 65 s.", "Our DFT code, HSE06 single point with band energies (6 atoms, 48 k-points, bands at 5 k-points): 60 s on 16 vCPUs (AMD EPYC).", "Our DFT code, r²SCAN DFPT Γ-point phonons, permittivity and Born charges with their ground state (6 atoms, 72 k-points, 270-point k-mesh for the density and further k-points of its own for the field's response): 55 s on 16 vCPUs (AMD EPYC).", "pydefect, finite-size charge corrections, 48 runs: 2 to 5 s each on 4 vCPUs, summing to 3.1 min.", "Its runs, timed or not, include those on the perfect crystal, and the semilocal search for the defect's structures."]}}